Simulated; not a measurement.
{"formula": "RbCl", "space_group": "Fm-3m", "property": "the elastic constants, and the bulk, shear and Young's moduli", "method": {"name": "small strains, starting from the crystal as relaxed in LDA", "program": "our DFT code", "run_in": "LDA", "as_run": ["Our DFT code strained the relaxed crystal, in LDA."], "in_general": "The cell is strained slightly along each independent direction, its atoms are relaxed, and the elastic constants are read from the stresses, in the ground state's own method and magnetic order. The moduli are Hill's means for a dense polycrystal at 0 K. They say how a perfect crystal gives at first, and nothing of when it yields or breaks. Our DFT code, VASP or ABINIT gives the forces and stresses, and our own scripts fit the constants to them. Outside our DFT code they also relax the atoms, and they correct VASP's stress for its cutoff."}, "notes": ["Our DFT code strained the relaxed crystal, in LDA."], "caution": "Some of these results are doubtful; see the notes after them.", "values": {"bulk_modulus_in_GPa": 22, "shear_modulus_in_GPa": 10, "Young's_modulus_in_GPa": 26}, "structure": {"cell": {"a": 6.377}, "sites": [["Rb", "4a", 0, 0, 0], ["Cl", "4b", 0.5, 0.5, 0.5]], "relaxed_in": "LDA", "starting_structure": "a measured one from the Crystallography Open Database"}, "notes_on_the_results": {"notes": ["Elastic constants in GPa (atoms relaxed under strains of about 1%): C₁₁ = 53.6, C₁₂ = 6.0, C₄₄ = 4.8.", "A polycrystal, by Hill's mean: bulk modulus 21.9 GPa, shear modulus 9.8 GPa, Young's modulus 25.5 GPa, Poisson's ratio 0.31. The crystal is so anisotropic that the mean is only a rough guide, since Reuss's and Voigt's bounds put the shear modulus between 7.1 and 12.4 GPa."]}, "run_times": {"this_calculation": ["Our DFT code, LDA relaxation in a fixed cell for the elastic constants, 2 runs (2 atoms, 7×7×7 k-mesh, 1 step): 2 s each on 4 vCPUs (Intel Xeon)."]}}